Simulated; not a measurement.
{"formula": "C6H4CsNO3", "space_group": "P2_1/c", "property": "band gap", "method": {"name": "HSE06, without phonons or spin–orbit coupling, but for the values that name the coupling", "program": "dft", "known_error": "In our tests on 150 semiconductors to which it gave 1 to 4 eV, HSE06 missed the measured gap by 0.3 eV on average, and was up to about 1 eV too narrow in ionic ones."}, "notes": ["HSE06's band edges were sought on its k-mesh, at points where the ground state's bands lie at or near their edges, and where its own levels pointed to a narrower gap. So a place that symmetry doesn't fix is usually taken from those bands, and is only rough.", "Coordinates of k are in the reciprocal axes of the conventional cell."], "caution": "The crystal's structure or ground state is in some doubt; see the notes after the results.", "structure": {"cell": {"a": 8.124, "b": 7.637, "c": 11.691, "beta": 91.81}, "sites": [["Cs", "4e", 0.0095, 0.1448, 0.1293], ["C", "4e", 0.2112, 0.6348, 0.1298], ["C", "4e", 0.2638, 0.1539, 0.3862], ["C", "4e", 0.337, 0.0095, 0.3405], ["C", "4e", 0.3615, 0.2038, 0.93], ["C", "4e", 0.397, 0.6327, 0.1226], ["C", "4e", 0.4906, 0.0041, 0.6632], ["O", "4e", 0.1438, 0.4945, 0.1576], ["O", "4e", 0.1415, 0.7204, 0.6112], ["O", "4e", 0.3035, 0.0677, 0.9731], ["N", "4e", 0.4704, 0.7235, 0.5788], ["H", "4e", 0.131, 0.1659, 0.3904], ["H", "4e", 0.2613, 0.5952, 0.8044], ["H", "4e", 0.3979, 0.6213, 0.5483], ["H", "4e", 0.4294, 0.1172, 0.6975]], "relaxed_in": "r²SCAN+rVV10", "starting_structure": "a measured one from the Crystallography Open Database"}, "values": {"band_gap_eV": 3.77, "gap_type": "indirect", "valence_top_at": "near k = (0.39, 0.39, 0)", "conduction_bottom_at": "zone-boundary point k = (0.5, 0, 0)", "least_direct_gap_eV": 3.81, "least_direct_gap_at": "near k = (0.5, 0.25, 0)", "band_gap_with_spin_orbit_eV": 3.77}, "ground_state": {"method": "r²SCAN+rVV10", "program": "dft", "energy_above_hull_meV_per_atom": 153, "band_gap_eV": 2.98, "magnetic_order": "none"}, "notes_on_the_results": {"notes": ["Spin–orbit coupling doesn't change the gap in r²SCAN on this structure, and so is taken not to change HSE06's.", "The remaining notes are on the crystal's structure and ground state.", "Its volume ends 5% smaller than in the measured structure from which it began."]}, "run_times": {"this_property": ["HSE06 single point with band energies (60 atoms, 18 k-points, bands at 8 k-points): 42 s on 32 vCPUs (AMD EPYC).", "r²SCAN single point, 2 runs (60 atoms): 10 s (18 k-points) and 18 s (60 k-points) on 16 vCPUs (AMD EPYC).", "r²SCAN single point with band energies, 3 runs (60 atoms, 18 k-points): from 13 s (bands at 8 k-points) to 26 s (bands at 48 k-points) on 16 vCPUs (AMD EPYC), summing to 58 s.", "r²SCAN+SOC single point with band energies (60 atoms, 18 k-points, with a search for the band edges over many further k-points): 73 s on 16 vCPUs (AMD EPYC).", "Together these used 65 vCPU-minutes.", "Of these, the runs added for a study of the band edges with spin–orbit coupling (methods run: r²SCAN, r²SCAN+SOC) used 42 vCPU-minutes.", "A calculation may also rest on runs that weren't added for it."]}}